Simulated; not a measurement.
{"formula": "K3OsH7", "space_group": "Fmm2", "property": "refractive index and optical absorption", "method": {"name": "r²SCAN by independent particles, moved to HSE06's gap, without excitons, local fields, phonons or spin–orbit coupling", "program": "dft", "known_error": "In our tests on 54 crystals with direct gaps over 1.2 eV, it missed the refractive index measured below the gap by 3% on average, while Abbe numbers were about a quarter too high, and absorption near the edge was often only half the measured."}, "notes": ["If p, d or f levels of Os form a band edge, spin–orbit coupling mixes them, which can brighten a weak or forbidden transition, though not one that parity forbids, and can shrink the spread between polarisations.", "If this gap lies between the filled and the empty d levels of Os, excitations within that shell can absorb light far below it.", "The onsets share the error of HSE06's gap. In our tests on 13 compounds of Ru, Rh or Os without moments, to which it gave under 2.3 eV, HSE06's gap was always wider than the measured one, by 0.35 eV on average.", "Coordinates of k are in the reciprocal axes of the conventional cell.", "The remaining notes are on the crystal's structure and ground state.", "The gap in r²SCAN is typically 20 to 30% too narrow, by our tests.", "With spin–orbit coupling a gap in r²SCAN is usually too narrow, so it needn't be nearer the real one than the gap without."], "caution": "Some of these results are doubtful; see the notes after them.", "values": {"refractive_index_at_long_wavelengths": 1.79, "electronic_permittivity": 3.19, "refractive_index_at_589_nm": 1.82, "refractive_index_at_589_nm_by_polarisation": {"along a": 1.81, "along b": 1.85, "along c": 1.81}, "birefringence_at_long_wavelengths": 0.025, "birefringence_at_589_nm": 0.034, "abbe_number": 30, "onset_of_direct_absorption_at_1_per_μm_eV": 4.5, "onset_above_band_gap_eV": 0.47, "onset_of_direct_absorption_at_10_per_μm_eV": 5.45, "direct_absorption_at_589_nm_per_μm": 0, "efficiency_of_an_ideal_solar_cell_0.5_μm_thick_by_direct_absorption_percent": 0.0}, "structure": {"cell": {"a": 8.327, "b": 8.837, "c": 8.149}, "sites": [["K", "4a", 0, 0, 0], ["K", "8b", 0.25, 0.25, 0.2358], ["Os", "4a", 0, 0, 0.4804], ["H", "4a", 0, 0, 0.6873], ["H", "8c", 0, 0.1955, 0.4808], ["H", "8d", 0.1141, 0, 0.3138], ["H", "8d", 0.193, 0, 0.5388]], "relaxed_in": "r²SCAN", "starting_structure": "a calculated one from the Alexandria database"}, "ground_state": {"method": "r²SCAN", "program": "dft", "energy_above_hull_meV_per_atom": 8, "magnetic_order": "none"}, "notes_on_the_results": {"notes": ["Every transition is moved up by 0.87 eV, which makes the least direct gap 4.06 eV, as in HSE06. The band gap in HSE06 is 4.03 eV, and without phonons nothing is absorbed between the two.", "The transition across r²SCAN's least direct gap, at the zone-boundary point k = (0, 1, 0), is forbidden or nearly so: its Kane energy 2|p|²/m is under 0.01 eV. The first transition at that point whose mean Kane energy is 1 eV or more lies 2.25 eV higher.", "Direct absorption that is under 1 per μm, but can still matter in a thick piece, begins at the least direct gap of 4.06 eV.", "Some polarisation reaches 1 per μm at 4.41 eV, and at 4.62 eV all of them do, a spread of 0.21 eV. By axis, it is first reached at 4.62 eV along a, 4.41 eV along b and 4.60 eV along c.", "Up to 11 eV, the mean ε₂, smoothed by 0.1 eV, has peaks of 3.9 at 6.4 eV, 6.0 at 7.3 eV and 5.5 at 8.0 eV.", "Spin–orbit coupling, which is left out, narrows the least direct gap by 0.17 eV, and may move the onsets by as much.", "The remaining notes are on the crystal's structure and ground state.", "The crystal lies 8 meV per atom above another structure of this formula, one built by analogy with a form of Na₃OsH₇, in space group P4_2/mnm."]}, "run_times": {"this_property": ["HSE06 single point with band energies (11 atoms, 45 k-points, bands at 4 k-points): 11 s on 16 vCPUs (AMD EPYC).", "r²SCAN single point with independent-particle optics (11 atoms, 5×5×5 k-mesh, 63 bands, k·p interpolation between the k-points): 24 s on 4 vCPUs (AMD EPYC).", "r²SCAN single point with independent-particle optics (11 atoms, 5×5×5 k-mesh, 1 k-point for the optics, 23 empty bands): 9 s on 4 vCPUs (AMD EPYC).", "Together these used 5.1 vCPU-minutes."]}}